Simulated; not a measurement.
{"formula": "Li3Ca2TaO6", "space_group": "C2/m", "property": "electric field gradients and quadrupole couplings", "method": {"name": "r²SCAN", "program": "dft", "known_error": "In our tests on 74 crystals, 83 quadrupole couplings of various elements lay typically 10% from the measured ones, and within 25% four times in five, though small ones can be far off."}, "notes": ["The gradients are for atoms at rest. Vzz is the tensor's principal value of largest size. A coupling is the size of eQVzz/h, for the isotope's tabulated quadrupole moment Q (Stone, IAEA, INDC(NDS)-0833, 2021). A site's number counts its element's sites in the structure's order.", "Spin–orbit coupling is left out, which can move the gradients at and beside Ta. In our tests it moved some heavy elements' by next to nothing, and Bi's in Bi₂Se₃ by over half.", "The remaining notes are on the crystal's structure and ground state.", "In a wide-gap oxide of Ti, V, Nb, Ta, Mo or W, the gap in r²SCAN is typically 0 to 15% below the measured edge of absorption, by our tests."], "caution": "Some of these results are doubtful; see the notes after them.", "structure": {"cell": {"a": 5.557, "b": 10.012, "c": 5.202, "beta": 108.53}, "sites": [["Li", "2a", 0, 0, 0], ["Li", "4g", 0, 0.371, 0], ["Ca", "4h", 0, 0.17, 0.5], ["Ta", "2d", 0, 0.5, 0.5], ["O", "4i", 0.2717, 0, 0.7317], ["O", "8j", 0.2131, 0.3576, 0.7344]], "relaxed_in": "r²SCAN", "starting_structure": "a calculated one from the Alexandria database"}, "values": {"sites": {"Li1": {"Vzz_1e21_V_per_m2": 0.135, "asymmetry": 0.74, "Vzz_axis": "at 73° to its shortest bond (to O)", "isotope": "7Li", "quadrupole_coupling_size_MHz": 0.13, "highest_NQR_line_MHz": 0.071}, "Li2": {"Vzz_1e21_V_per_m2": -0.166, "asymmetry": 0.42, "Vzz_axis": "at 85° to its shortest bond (to O)", "isotope": "7Li", "quadrupole_coupling_size_MHz": 0.16, "highest_NQR_line_MHz": 0.082}, "Ca": {"Vzz_1e21_V_per_m2": 2.35, "asymmetry": 0.14, "isotope": "43Ca", "quadrupole_coupling_size_MHz": 2.32, "highest_NQR_line_MHz": 0.496}, "Ta": {"Vzz_1e21_V_per_m2": 4.01, "asymmetry": 0.85, "isotope": "181Ta", "quadrupole_coupling_size_MHz": 307, "highest_NQR_line_MHz": 60.7}, "O1": {"Vzz_1e21_V_per_m2": -0.59, "asymmetry": 0.88, "isotope": "17O", "quadrupole_coupling_size_MHz": 0.367, "highest_NQR_line_MHz": 0.099}, "O2": {"Vzz_1e21_V_per_m2": -0.37, "asymmetry": 0.39, "isotope": "17O", "quadrupole_coupling_size_MHz": 0.231, "highest_NQR_line_MHz": 0.067}}}, "ground_state": {"method": "r²SCAN", "program": "dft", "energy_above_hull_meV_per_atom": 40, "magnetic_order": "none"}, "notes_on_the_results": {"notes": ["Where the asymmetry is near 1, Vzz's sign and axis say little."]}, "run_times": {"this_property": ["r²SCAN single point with electric field gradients (12 atoms, 288 k-points): 21 s on 4 vCPUs (Intel Xeon)."]}}